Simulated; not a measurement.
{"formula": "CaLaPtZn", "space_group": "Amm2", "property": "relaxed structure and formation energy", "method": {"name": "r²SCAN", "program": "our DFT code", "known_error": "On alloys and other crystals with few anions or none in our tests, it missed measured formation enthalpies by 0.05 eV per atom and volumes by 1.5% on average. Its competing phases and elements may have used any of our builds. Put on one zero, their energies agreed within 0.13 meV per atom in nine of ten, but about one magnetic run in fifty ended in another state."}, "notes": ["A learned potential took the relaxation's first steps, and DFT finished it. No distortion of lower symmetry was looked for, except any that an order of spins or orbitals brings, so the crystal may be unstable against one.", "The values with spin–orbit coupling rest on a further run, with no atom moved. All the others leave it out. In our tests on six compounds, our DFT code and VASP differed by 0.01 eV per atom on average in the coupling's effect on the formation energy.", "The hull is built from a list of measured and predicted phases of these elements, in the same method. Most of those were relaxed by a learned potential and then loosely by DFT, which in a few left the potential's cell as it was.", "In our tests the cohesive energies of 22 transition metals missed by 0.4 eV per atom on average, and a compound carries its elements' errors in proportion.", "The states at the Fermi level are averaged over about 0.1 eV.", "Our list of phases has no other structure of this formula, so none was compared."], "values": {"formation_energy_eV_per_atom": -0.765, "energy_above_hull_meV_per_atom": 16, "cohesive_energy_eV_per_atom": 4.06, "band_gap_eV": 0.0, "states_at_fermi_level_per_eV_per_atom": 0.55, "unenhanced_sommerfeld_coefficient_mJ_per_K2_per_mol_of_atoms": 1.29, "density_g_per_cm3": 7.2, "volume_Å3_per_atom": 25.34, "magnetic_order": "none", "formation_energy_with_spin_orbit_eV_per_atom": -0.748, "band_gap_with_spin_orbit_eV": 0.0, "states_at_fermi_level_with_spin_orbit_per_eV_per_atom": 0.58, "dimensions_of_bonding": 3, "is_polar": true, "nearest_neighbours_Å": {"Pt–Zn": 2.72, "La–Pt": 3.03, "Ca–Zn": 3.08}, "neighbours": {"Ca": "4 Zn at 3.08 Å, 3 Pt (1 at 3.24 and 2 at 3.30 Å) and 6 La (2 at 3.88 and 4 at 3.90 Å)", "La": "4 Pt at 3.03 Å, 3 Zn (2 at 3.17 and 1 at 3.40 Å) and 6 Ca (2 at 3.88 and 4 at 3.90 Å)", "Pt": "2 Zn at 2.72 Å (102° apart), 4 La at 3.03 Å and 3 Ca (1 at 3.24 and 2 at 3.30 Å)", "Zn": "2 Pt at 2.72 Å (102° apart), 4 Ca at 3.08 Å and 3 La (2 at 3.17 and 1 at 3.40 Å)"}, "lowest_mixture_of_other_formulas": [{"formula": "Ca7Pt3", "space_group": "Pnma", "share_of_atoms": 0.312, "formation_energy_eV_per_atom": -0.769, "structure_is_by_analogy": true}, {"formula": "LaPt", "space_group": "Cmcm", "share_of_atoms": 0.312, "formation_energy_eV_per_atom": -1.273, "structure_is_from": "the Materials Project"}, {"formula": "LaZn2", "space_group": "Imma", "share_of_atoms": 0.188, "formation_energy_eV_per_atom": -0.4, "structure_is_from": "the Materials Project"}, {"formula": "CaLaZn4", "space_group": "Imm2", "share_of_atoms": 0.188, "formation_energy_eV_per_atom": -0.359, "structure_is_from": "OQMD"}], "energy_above_that_mixture_meV_per_atom": 16}, "structure": {"cell": {"a": 4.216, "b": 4.14, "c": 11.612}, "sites": [["Ca", "2a", 0, 0, 0], ["La", "2b", 0.5, 0, 0.2808], ["Pt", "2a", 0, 0, 0.7212], ["Zn", "2b", 0.5, 0, 0.5735]], "relaxed_in": "r²SCAN", "before_relaxation": {"source": "a calculated one from the Alexandria database", "space_group": "Amm2", "cell": {"a": 4.226, "b": 4.164, "c": 11.656}, "sites": [["Ca", "2a", 0, 0, 0], ["La", "2b", 0.5, 0, 0.282], ["Pt", "2a", 0, 0, 0.7255], ["Zn", "2b", 0.5, 0, 0.5735]]}}, "notes_on_the_results": {"notes": ["The formation energy is relative to fcc Ca, double hcp La, fcc Pt and hcp Zn.", "No lower state came from starting with parallel or opposed spins."]}, "run_times": {"relaxation_and_ground_state": ["The learned potential PET-MAD, first guess at the structure, which DFT may not use (4 atoms): 10 s on 4 vCPUs (AMD EPYC).", "Our DFT code, r²SCAN single point, 11 runs: from 8 s (4 atoms, 324 k-points, light settings) to 34 s (8 atoms, 210 k-points, spin-polarised, light settings) on 4 vCPUs (AMD EPYC), summing to 2.8 min.", "Our DFT code, r²SCAN single point, 2 runs (8 atoms, spin-polarised, light settings): 14 s (200 k-points) and 17 s (270 k-points) on 16 vCPUs (AMD EPYC).", "Our DFT code, r²SCAN relaxation (4 atoms, 420 k-points, 6 steps): 19 s on 4 vCPUs (AMD EPYC).", "Our DFT code, r²SCAN relaxation (4 atoms, 2,112 k-points, 6 steps): 27 s on 16 vCPUs (AMD EPYC).", "Our DFT code, r²SCAN single point with band energies (4 atoms, 480 k-points, bands at 358 k-points): 17 s on 4 vCPUs (AMD EPYC).", "Our DFT code, r²SCAN single point with density of states (4 atoms, 1,500 k-points): 19 s on 4 vCPUs (AMD EPYC).", "Our DFT code, r²SCAN+SOC single point with density of states (4 atoms, 1,500 k-points): 30 s on 16 vCPUs (AMD EPYC).", "Together these used 39 vCPU-minutes."]}}